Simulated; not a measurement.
{"formula": "NbMoCo6", "space_group": "Pmm2", "property": "relaxed structure and formation energy", "method": {"name": "r²SCAN", "program": "dft", "known_error": "On magnetic metals in our tests, it missed measured formation enthalpies by 0.08 eV per atom and volumes by 2% on average. Its competing phases and elements may have used any of our builds. Put on one zero, their energies agreed within 0.13 meV per atom in nine of ten, but about one magnetic run in fifty ended in another state."}, "notes": ["A learned potential took the relaxation's first steps, and DFT finished it. No distortion of lower symmetry was looked for, except any that an order of spins or orbitals brings, so the crystal may be unstable against one.", "The hull is built from a list of measured and predicted phases of these elements, in the same method. Most of those were relaxed by a learned potential and then loosely by DFT, which in a few left the potential's cell as it was.", "In our tests the cohesive energies of 22 transition metals missed by 0.4 eV per atom on average, and a compound carries its elements' errors in proportion.", "The states at the Fermi level are averaged over about 0.1 eV.", "A label such as Co1 counts that element's sites, in the structure's order.", "The formation energy is relative to bcc Nb, bcc Mo and ferromagnetic fcc Co (lower in r²SCAN than its usual form).", "Our list of phases has no other structure of this formula, so none was compared.", "r²SCAN puts the magnetic metals Cr, Fe and Co too low in energy beside many of their compounds, so one that has been made can seem unstable, most of all where that element is among its competing phases. In our tests, the formation energies of CoSb, Co₂P, Zr₂Co, HfCo₂, FeGe, FeSi and Cr₃Si lay about 0.1 to 0.2 eV per atom above measured ones, but those of Pt's alloys with Cr or Fe (CrPt₃, FePt, FePt₃ and Fe₃Pt) lay about as far below.", "r²SCAN can give a metal moments that are too large, or that the real one lacks, and can choose the wrong order."], "values": {"formation_energy_eV_per_atom": 0.046, "energy_above_hull_meV_per_atom": 84, "cohesive_energy_eV_per_atom": 5.01, "band_gap_eV": 0.0, "states_at_fermi_level_per_eV_per_atom": 0.56, "unenhanced_sommerfeld_coefficient_mJ_per_K2_per_mol_of_atoms": 1.32, "density_g_per_cm3": 9.27, "volume_Å3_per_atom": 12.14, "magnetic_order": "antiferromagnetic", "kind_of_order_is_decided_in_this_method": true, "net_moment_μB_per_formula_unit": 0.0, "dimensions_of_bonding": 3, "is_polar": true, "nearest_neighbours_Å": {"Co–Co": 2.38, "Mo–Co": 2.52, "Nb–Co": 2.54}, "neighbours": {"Nb": "12 Co at 2.54 to 2.75 Å [anticuboctahedron]", "Mo": "12 Co at 2.52 to 2.73 Å [anticuboctahedron]", "Co1": "8 Co (2 at 2.46, 4 at 2.57 and 2 at 2.72 Å), 2 Mo at 2.52 Å and 2 Nb at 2.54 Å [anticuboctahedron]", "Co2": "8 Co (2 at 2.44, 4 at 2.58 and 2 at 2.79 Å), 2 Mo at 2.55 Å and 2 Nb at 2.56 Å [anticuboctahedron]", "Co3": "8 Co at 2.38 to 2.72 Å, 2 Nb at 2.57 and 2.75 Å and 2 Mo at 2.61 Å [anticuboctahedron]", "Co4": "8 Co at 2.44 to 2.79 Å, 2 Mo at 2.54 and 2.73 Å and 2 Nb at 2.63 Å [anticuboctahedron]"}, "shortest_distances_of_other_pairs_Å": {"Nb–Mo": 3.48}, "lowest_mixture_of_other_formulas": [{"formula": "Co", "share_of_atoms": 0.708}, {"formula": "Nb2Mo3", "space_group": "I4/mmm", "share_of_atoms": 0.208, "formation_energy_eV_per_atom": -0.128, "structure_is_by_analogy": true}, {"formula": "NbCo", "space_group": "Pm-3m", "share_of_atoms": 0.083, "formation_energy_eV_per_atom": -0.127, "structure_is_from": "the Materials Project"}], "energy_above_that_mixture_meV_per_atom": 84}, "structure": {"cell": {"a": 4.176, "b": 5.06, "c": 4.598}, "sites": [["Nb", "1a", 0, 0, 0], ["Mo", "1d", 0.5, 0.5, 0.2557], ["Co", "1b", 0, 0.5, 0.947], ["Co", "1c", 0.5, 0, 0.321], ["Co", "2g", 0, 0.2644, 0.4782], ["Co", "2h", 0.5, 0.2452, 0.7787]], "relaxed_in": "r²SCAN", "before_relaxation": {"source": "a calculated one from the Open Quantum Materials Database", "space_group": "Pmm2", "cell": {"a": 4.101, "b": 5.121, "c": 4.486}, "sites": [["Nb", "1a", 0, 0, 0], ["Mo", "1d", 0.5, 0.5, 0.3164], ["Co", "1b", 0, 0.5, 0.977], ["Co", "1c", 0.5, 0, 0.3551], ["Co", "2g", 0, 0.2519, 0.4958], ["Co", "2h", 0.5, 0.2587, 0.8174]]}}, "run_times": {"relaxation_and_ground_state": ["The learned potential PET-OMat, first guess at the structure, which DFT may not use (8 atoms): 8 s on 4 vCPUs (Intel Xeon).", "r²SCAN single point, 2 runs (8 atoms, spin-polarised): 51 s (96 k-points) and 2.3 min (490 k-points, light settings) on 4 vCPUs.", "r²SCAN single point, 2 runs (16 atoms, 245 k-points, spin-polarised, light settings): 4.9 to 5.2 min each on 32 vCPUs (AMD EPYC).", "r²SCAN single point (16 atoms, 252 k-points, spin-polarised, light settings): 91 s on 16 vCPUs (AMD EPYC).", "r²SCAN relaxation, 4 runs (spin-polarised): from 28 s (16 atoms, 210 k-points, 7 steps) to 45 s (8 atoms, 420 k-points, 11 steps) on 16 vCPUs (AMD EPYC), summing to 2.3 min.", "r²SCAN single point, 12 runs (8 atoms, light settings): from 22 s (490 k-points) to 66 s (490 k-points, spin-polarised) on 4 vCPUs, summing to 8.5 min.", "r²SCAN single point, 25 runs (spin-polarised): from 10 s (16 atoms, 252 k-points, light settings) to 1.8 min (16 atoms, 245 k-points, light settings) on 16 vCPUs, summing to 14 min.", "r²SCAN single point with band energies (16 atoms, 448 k-points, bands at 210 k-points, spin-polarised): 73 s on 16 vCPUs (AMD EPYC).", "Together these used 11 vCPU-hours."]}}